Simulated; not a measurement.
{"film": "amorphous SiO₂ of low density", "guest": "Rb", "charge": "+1", "method": "Plane-wave PAW DFT in our DFT code, at Γ, in fixed periodic cells with one added atom of the guest. Many starts were proposed by a learned potential, and r²SCAN found every structure here, with a cutoff of 330 eV, coarse grids and a held total spin. Energies are single points at those structures, with a free spin and the program's search for lower electronic states, in r²SCAN, r²SCAN+rVV10 and PBEsol at 570 eV, and in HSE06 and DD-PBE0 at 510 eV. (The cutoffs are smooth, and the program's warnings quote their upper ends, 10% higher.) Another method may prefer another site, spin or path than r²SCAN's. DD-PBE0 is PBE0 with 1/ε∞ of exact exchange, here 0.51. A full shell with a wide gap was tested for a magnetic state only in r²SCAN. There is no spin–orbit coupling, and no thermal or zero-point term. A cell's highest filled and lowest empty Kohn–Sham levels are given where they lie at the guest, shifted for its images, which can put them outside the gap.", "cells": "The film is modelled by 5 periodic cells, with no surface, which were chosen from 12 for a low energy and a wide gap. Each was built from chosen groups, with no dangling bond, by Wooten, Winer and Weaire's bond switching on our own rough springs, at a chosen 1.8 g/cm³, so its chemistry is assumed, and a deposited film has more defects. The learned potential PET-MAD-S 1.6 then relaxed each, with or without a brief anneal, and kept whichever of 60 or more local disturbances lowered it, and r²SCAN+rVV10 relaxed it to zero stress. This record uses 2 of them.", "check_against_measurements": "This film and charge haven't been checked. In the method's main check, which it missed, singly charged ions' barriers in SiO₂ and As₂Se₃ were about a quarter too low. Six looser comparisons were from 56% too low to 31% too high, and four disputed or doubtful measurements were missed by factors of 2 to 9.", "known_errors": "Cells' barriers scatter by a median 21% of their mean. A missed chain leaves a barrier too high, and a missed site too low. Searched twice as hard from another seed, 11 barriers under 2.8 eV moved by a mean of 7% (37% at worst). Higher ones are usually too high: 11 moved by a mean of 12% (39% at worst), mostly downwards. The RPA, at r²SCAN's structures, differed from 113 full shells' barriers by a mean of 4%, and VASP's r²SCAN from 14 barriers by 1%. In cells four times as large, 9 barriers at charge +1 moved by a mean of 1.4%, and 3 other saddles weren't found again. Real films have rarer and deeper traps, and other defects, than a few small cells do.", "film_alone": {"atoms_in_a_cell": {"Si": 36, "O": 72}, "density_g_per_cm3": 1.97, "r²SCAN_permittivity_at_Γ_as_a_median_of_three_cells": {"static": 3.31, "optical": 1.98}, "gap_at_Γ_eV": {"r²SCAN": 6.48, "r²SCAN+rVV10": 6.36, "PBEsol": 5.73, "HSE06": 7.53, "DD-PBE0": 10.99}}, "definitions": "A cell's barrier is the highest top on the lowest chain of hops found that takes the guest from its lowest site to a site at least 10 Å away, and counts from the lowest site. The search, in r²SCAN, pulled the guest from the low sites in many directions, ran elastic bands between some of them, converged the saddles that mattered, and relaxed to both sides of each. The other methods were run only at the first site and r²SCAN's one or two highest tops, so they can miss their own highest. It's that atom's own barrier, with no field and no other defect. The charge is the whole cell's, and the barrier has no correction for its images. The film's strain energy is that of its atoms as they stand, with the guest taken away, over the untouched film. Its lasting change compares the last site with the first, each emptied and relaxed. Two of the film's atoms count as bonded up to 0.33 Å over their covalent radii's sum, unless both are Si, Ge, B or P and they share two or more N, O or C neighbours. A bond is listed as broken or made only if their distance also changes by over 0.5 Å, and a metal's contacts with metals, Si or Ge aren't listed.", "this_charge's_mean_energy_over_the_stablest_at_mid-gap_eV": {"r²SCAN": 0.0, "HSE06": 0.0}, "mean_barrier_eV": {"r²SCAN": 0.32, "r²SCAN+rVV10": 0.32, "PBEsol": 0.3, "HSE06": 0.31, "DD-PBE0": 0.35}, "methods_spread_percent_of_r²SCAN's": 16, "methods_agree_on_the_cells'_order": true, "rates": {"about": "log₁₀ of the rate a second of such a move, from each method's mean barrier, with an assumed prefactor of 10¹³ a second, no field, and the film and the charge unchanged. An error of 0.2 eV is 1.5 powers of ten at 400 °C.", "100 °C": {"r²SCAN": 8.7, "r²SCAN+rVV10": 8.7, "PBEsol": 8.9, "HSE06": 8.8, "DD-PBE0": 8.3, "r²SCAN's_slowest_and_fastest_cells": [8.7, 8.8]}, "400 °C": {"r²SCAN": 10.6, "r²SCAN+rVV10": 10.6, "PBEsol": 10.8, "HSE06": 10.7, "DD-PBE0": 10.4, "r²SCAN's_slowest_and_fastest_cells": [10.6, 10.7]}}, "by_cell": {"cell 1": {"search": "245 pulls and 2 bands met 23 sites and 10 converged saddles, in 4,222 force calls, of which the last 3,608 gained little or nothing.", "barrier_eV": {"r²SCAN": 0.31, "r²SCAN+rVV10": 0.3, "PBEsol": 0.32, "HSE06": 0.34, "DD-PBE0": 0.38}, "r²SCAN": {"lowest_site": {"film's_bonds_changed": "none", "neighbours_Å": "O 2.95, O 2.96, O 3.00, O 3.15", "guest's_Bader_charge_e": 0.95, "cell's_moment_μB": 0, "film's_strain_energy_eV": 0.18, "atoms_within_3.6_Å_of_the_guest_xyz": "O 1.45 0.53 -2.52; O -1.93 -1.88 1.21; O 1.72 -2.43 0.36; O 1.28 -1.93 -2.13"}, "highest_top": {"distance_from_the_lowest_site_Å": 8.5, "film's_bonds_changed_since_then": "none", "neighbours_Å": "O 3.19, O 3.22, O 3.25, O 3.39", "guest's_Bader_charge_e": 0.95, "cell's_moment_μB": 0, "film's_strain_energy_eV": 0.2, "atoms_within_3.6_Å_of_the_guest_xyz": "O 2.78 1.07 1.13; O 2.36 1.73 -1.33; O 1.97 -2.57 0.35; O 3.23 -0.64 -0.79; O 1.29 -1.67 2.77; Si 3.37 0.90 -0.38; O -2.85 1.77 -1.27"}, "hops": [{"top_eV": 0.17, "neighbours_at_the_top_Å": "O 3.16, O 3.29, O 3.32", "next_site_eV": 0.11, "neighbours_there_Å": "O 3.12, O 3.13, O 3.25, O 3.31, O 3.33, O 3.34", "guest_moves_Å": 4.7, "film's_largest_move_Å": 0.1, "lesser_sites_passed": 3}, {"top_eV": 0.23, "top_is": "a site with next to no barrier beside it", "neighbours_at_the_top_Å": "O 3.03, O 3.14, O 3.29", "next_site_eV": 0.05, "neighbours_there_Å": "O 3.10, O 3.11, O 3.12, O 3.13, O 3.19, O 3.35", "guest_moves_Å": 5.3, "film's_largest_move_Å": 0.2, "lesser_sites_passed": 2}, {"top_eV": 0.12, "neighbours_at_the_top_Å": "O 3.00, O 3.18, O 3.37", "next_site_eV": 0.04, "neighbours_there_Å": "O 2.97, O 3.04, O 3.12, O 3.13, O 3.27", "guest_moves_Å": 2.1, "film's_largest_move_Å": 0.1}, {"top_eV": 0.22, "neighbours_at_the_top_Å": "O 2.82, O 2.92, O 2.92, O 2.93, O 3.14", "next_site_eV": 0.18, "neighbours_there_Å": "O 3.06, O 3.11, O 3.27, O 3.31, O 3.43", "guest_moves_Å": 3.3, "film's_largest_move_Å": 0.2}, {"top_eV": 0.31, "neighbours_at_the_top_Å": "O 3.19, O 3.22, O 3.25, O 3.39", "next_site_eV": 0.13, "neighbours_there_Å": "O 3.02, O 3.04, O 3.11, O 3.27", "guest_moves_Å": 5.6, "film's_largest_move_Å": 0.1}, {"top_eV": 0.26, "top_is": "a site with next to no barrier beside it", "neighbours_at_the_top_Å": "O 3.12, O 3.12, O 3.14, O 3.17, O 3.46", "next_site_eV": 0.26, "neighbours_there_Å": "O 3.12, O 3.12, O 3.14, O 3.17, O 3.46", "guest_moves_Å": 1.9, "film's_largest_move_Å": 0.1}], "film's_bonds_changed_at_the_end": "none", "lasting_change_in_the_film_eV": 0.0}}, "cell 2": {"search": "224 pulls and 5 bands met 21 sites and 13 converged saddles, in 4,925 force calls, of which the last 3,772 gained little or nothing.", "barrier_eV": {"r²SCAN": 0.32, "r²SCAN+rVV10": 0.35, "PBEsol": 0.29, "HSE06": 0.28, "DD-PBE0": 0.33}, "r²SCAN": {"lowest_site": {"film's_bonds_changed": "none", "neighbours_Å": "O 2.99, O 3.01, O 3.02, O 3.02, O 3.29, O 3.36", "guest's_Bader_charge_e": 0.94, "cell's_moment_μB": 0, "film's_strain_energy_eV": 0.23, "atoms_within_3.6_Å_of_the_guest_xyz": "O -1.35 2.64 -0.37; O -0.88 -2.49 -1.44; O -2.47 1.12 1.33; O 2.69 1.39 0.05; O 1.70 -2.68 -0.86; O 1.06 2.97 -1.15; O 2.21 1.06 2.54"}, "highest_top": {"distance_from_the_lowest_site_Å": 5.1, "film's_bonds_changed_since_then": "none", "neighbours_Å": "O 3.06, O 3.10", "guest's_Bader_charge_e": 0.96, "cell's_moment_μB": 0, "film's_strain_energy_eV": 0.17, "atoms_within_3.6_Å_of_the_guest_xyz": "O 2.64 1.30 -0.84; O 0.83 0.78 -2.89; O 1.73 -3.04 -0.67"}, "hops": [{"top_eV": 0.29, "neighbours_at_the_top_Å": "O 3.03, O 3.04, O 3.45", "next_site_eV": 0.2, "neighbours_there_Å": "O 2.94, O 3.05, O 3.06, O 3.31, O 3.46", "guest_moves_Å": 5.1, "film's_largest_move_Å": 0.2, "lesser_sites_passed": 1}, {"top_eV": 0.32, "neighbours_at_the_top_Å": "O 3.06, O 3.10", "next_site_eV": 0.13, "neighbours_there_Å": "O 3.00, O 3.06, O 3.09, O 3.42", "guest_moves_Å": 7.4, "film's_largest_move_Å": 0.3, "lesser_sites_passed": 2}, {"top_eV": 0.21, "neighbours_at_the_top_Å": "O 3.05, O 3.07, O 3.35", "next_site_eV": 0.11, "neighbours_there_Å": "O 3.05, O 3.08, O 3.10, O 3.15, O 3.44", "guest_moves_Å": 2.8, "film's_largest_move_Å": 0.2}, {"top_eV": 0.2, "neighbours_at_the_top_Å": "O 2.95, O 3.02, O 3.39", "next_site_eV": 0.11, "neighbours_there_Å": "O 3.00, O 3.04, O 3.10, O 3.14, O 3.31", "guest_moves_Å": 3.1, "film's_largest_move_Å": 0.1}], "film's_bonds_changed_at_the_end": "none", "lasting_change_in_the_film_eV": 0.0}}}, "run_times": ["further relaxations at one charge, in r²SCAN at the searches' cutoff, in our DFT code, 2 runs (109 atoms): 41 to 56 s each on one H100.", "a stretch of the search for hops, in r²SCAN at the searches' cutoff, in our DFT code, 2 runs (109 atoms): 443 to 479 s each on one H100.", "single points in r²SCAN, with the search for lower states, in our DFT code, 6 runs (108 to 109 atoms): 149 to 409 s each on 8 vCPUs (AMD EPYC 9755).", "single points in r²SCAN, then r²SCAN+rVV10, then PBEsol, with the search for lower states, in our DFT code, 6 runs (109 atoms): 101 to 158 s each on 8 vCPUs (AMD EPYC 9755).", "single points in HSE06, then DD-PBE0, with the search for lower states, in our DFT code, 6 runs (109 atoms): 14 to 29 s each on one H100.", "relaxations of the film with the guest taken out, in r²SCAN at the searches' cutoff, in our DFT code, 2 runs (108 atoms): 101 to 172 s each on 4 vCPUs (AMD EPYC 9755)."]}